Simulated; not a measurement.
{"material": "amorphous SiO₂/largely crystalline HfO₂ with an oxide layer of 50% Dy and 50% Nb", "family": "dipole layers between amorphous silica and largely crystalline hafnia", "design": {"dopant": "Dy", "codopant": "Nb", "share": 50}, "added_cations_1e14_per_cm2": {"Dy": 3.63, "Nb": 3.63}, "method": "Learned potentials made this structure. NEP89 quenched the two films, and PET-MAD relaxed them, and then, with every mass set to 25 u, melted the middle of the stack at 5000 K, held it at 3200 K for 4.5 ps, cooled it to 1400 K in 9 ps and then to 100 K, and relaxed it. r²SCAN in our DFT code at 500 eV (PAW, Γ point, dipole correction) then relaxed it for up to 12 steps, towards 0.12 eV/Å. Atoms tagged 0 stayed where the potentials put them, and those tagged 2 moved as one body. The undoped stacks' and crystalline oxides' values were calculated beforehand in our DFT code, with the same PAW files. A threshold shift is the vacuum step of a blank, which is the same stack with a layer of HfO₂, less this stack's. The learned potential is poor for open 4f shells, so it melted Y in place of Dy, and only the DFT relaxation tells the two apart. There Dy is trivalent, with its 4f electrons held in the core, so their levels are left out of the gap.", "check_against_measurements": "This method missed its check: for six elements, differences between mean shifts were 0.32 V off, where 0.25 was allowed and predicting no change gives 0.44. That supports a large change's direction, and not its size. The other quantities are unchecked. Measured with Dy alone, in other stacks: about −0.25 V from a 1 nm cap, of which an unknown share reached the interface (Van Elshocht et al., Journal of Vacuum Science and Technology B 27, 209, 2009). No measured shift was compared for Nb.", "limits": "There is no silicon channel, gate metal or fixed charge, and the layer was put at the interface by hand. The potentials have no explicit long-range electrostatics. PET-MAD's energies favour large dipoles more than r²SCAN's do, so it probably exaggerates differences between layers. The slab's free faces can set its gap. The melt's height is fixed by an assumed volume for each oxide, which the added thickness mostly repeats.", "note": "This is one small glass. Its step scatters from glass to glass by 0.6 to 1.2 V, depending on the layer, so only the mean of many is a prediction. A state's shares are as our DFT code divides it among the atoms, and another division would give other shares.", "caution": "Some of these results are doubtful; see the notes after them.", "zero_of_the_shifts": "The blank only adds HfO₂ to HfO₂, which should shift nothing, yet its vacuum step lies 0.26 ± 0.05 V from that of the stack with no layer, for an unknown cause. So the zero of these shifts is unsure by about that much, and those from the blank were mostly more negative than the measured ones.", "threshold_shift_of_all_cells_V": {"mean": -0.308, "standard_error": 0.074, "cells": 126, "mean_from_the_stack_with_no_layer": -0.041}, "r2SCAN": {"vacuum_step_hafnia_less_silica_eV": -1.024, "slab_gap_eV": 2.827, "highest_filled_state_shares": {"O": 0.95, "Si": 0.0, "Hf": 0.04, "Nb": 0.0, "Dy": 0.01}, "lowest_empty_state_shares": {"O": 0.33, "Si": 0.01, "Hf": 0.02, "Nb": 0.64, "Dy": 0.0}, "threshold_shift_V": 0.025, "largest_force_left_eV_per_angstrom": 0.097, "dopants": {"Dy": {"effective_coordination_number": 5.53, "oxygen_bond_angstrom": 2.296, "share_of_its_oxygens_on_Si": 0.21, "share_of_its_oxygens_on_Hf": 0.74}, "Nb": {"effective_coordination_number": 4.83, "oxygen_bond_angstrom": 1.923, "share_of_its_oxygens_on_Si": 0.24, "share_of_its_oxygens_on_Hf": 0.47}}, "Si_O_Si_bridges": 44, "oxygens_on_one_Si": 8, "O_O_bonds": 0}, "structure_from_the_learned_potentials": {"cell_angstrom": [10.5, 10.5, 30.0], "elements": "O O Si Si Si Si O Si O O O Si O O O O O O O O Si Si Si Si O O O O O O O Si O O O O O O Si O Si O O O Si Si Si Si O O Si Si Si O O O Si O O O O O O Si Si Si O O O O O O Hf O O O Hf O Hf O O Hf Hf O Hf O O O O Hf O Hf Hf O O O O O O O O O O O O O O O O Hf O O Hf Hf O Hf O O O O Hf Hf Hf O Hf Hf Hf Hf O O O O O O Hf O O O O Hf Hf O O Hf O O O Nb O O O O O Dy Dy O O O Nb O Nb Nb Dy Dy O O O O", "tags": "010000111110011101010010010000100010011011011011111011111011000100110000112111222221222122211122112221212111111212222112121212211211222112112121111111111111111111111111", "positions_angstrom": [[1.488, 1.186, 7.145], [3.766, 1.594, 9.942], [5.208, 3.607, 6.489], [2.001, 6.512, 8.71], [0.108, 1.765, 7.84], [2.524, 10.424, 6.919], [0.446, 3.804, 11.226], [8.36, 0.992, 12.065], [3.55, 3.464, 11.866], [1.264, 0.033, 13.887], [7.248, 2.168, 12.151], [10.142, 4.735, 8.14], [2.964, 9.984, 8.438], [10.035, 8.657, 9.98], [4.521, 9.663, 10.554], [3.957, 6.552, 15.568], [0.076, 7.246, 5.346], [7.492, 0.848, 18.686], [6.92, 10.474, 6.358], [2.593, 0.611, 16.006], [5.449, 0.636, 6.692], [6.545, 5.991, 6.631], [4.415, 4.858, 11.814], [3.738, 6.014, 6.354], [5.057, 3.62, 8.106], [6.67, 3.784, 10.088], [7.717, 6.801, 5.875], [5.443, 2.107, 6.012], [2.614, 6.814, 5.522], [1.752, 9.341, 5.988], [1.907, 7.257, 10.146], [5.653, 4.68, 9.169], [9.348, 0.839, 7.33], [1.266, 7.563, 7.714], [7.806, 8.256, 11.222], [9.539, 5.99, 7.319], [3.376, 6.123, 7.939], [1.629, 7.958, 14.628], [9.728, 4.847, 10.978], [9.103, 8.836, 6.461], [1.423, 1.187, 15.028], [0.196, 1.766, 9.471], [10.342, 3.314, 7.359], [9.816, 1.656, 12.069], [7.076, 3.715, 11.657], [9.23, 7.217, 6.275], [3.347, 1.934, 11.463], [4.449, 9.891, 12.178], [4.61, 5.308, 10.25], [9.21, 4.587, 9.455], [0.426, 2.193, 11.033], [4.172, 0.146, 9.317], [1.762, 9.058, 13.43], [8.462, 4.512, 11.93], [10.209, 6.355, 11.269], [0.826, 8.563, 12.205], [0.517, 7.708, 10.889], [7.96, 9.428, 8.555], [1.791, 1.56, 11.569], [8.26, 0.227, 10.645], [6.523, 4.466, 6.063], [3.907, 4.44, 5.926], [3.986, 0.092, 6.172], [8.514, 9.244, 10.059], [1.427, 7.761, 6.097], [8.323, 10.082, 7.128], [5.881, 4.46, 12.453], [3.631, 5.832, 12.768], [5.176, 6.732, 6.164], [1.083, 5.178, 8.75], [6.45, 5.825, 8.282], [5.37, 0.556, 8.311], [7.469, 6.97, 20.496], [2.33, 5.264, 20.958], [7.472, 4.244, 22.832], [4.752, 3.044, 16.602], [6.467, 9.712, 17.755], [8.092, 6.066, 18.775], [7.473, 8.025, 24.211], [0.477, 6.778, 22.629], [3.972, 4.249, 22.841], [5.723, 5.36, 23.115], [3.97, 8.028, 24.217], [9.098, 7.771, 13.951], [5.723, 0.116, 23.124], [0.472, 4.248, 22.841], [9.222, 1.479, 24.604], [0.064, 1.145, 18.985], [2.221, 1.484, 24.611], [3.972, 2.78, 24.235], [5.722, 1.481, 24.601], [0.555, 9.778, 19.556], [7.662, 1.145, 20.583], [6.146, 5.443, 16.779], [2.222, 9.176, 24.648], [2.222, 3.928, 24.654], [7.364, 8.029, 16.733], [10.456, 1.411, 15.775], [9.219, 3.924, 24.653], [0.475, 9.502, 22.831], [3.965, 1.53, 22.648], [5.732, 0.304, 20.965], [2.221, 6.733, 24.594], [9.664, 9.63, 17.917], [7.471, 1.526, 22.646], [9.153, 5.699, 21.009], [0.31, 7.807, 16.685], [5.751, 6.061, 20.885], [1.901, 5.192, 16.599], [3.746, 6.812, 20.437], [3.823, 3.226, 18.964], [3.96, 6.778, 22.631], [9.034, 7.656, 17.765], [0.474, 8.026, 24.216], [5.724, 9.172, 24.643], [2.222, 0.122, 23.129], [7.472, 9.499, 22.825], [2.057, 0.412, 20.849], [2.082, 8.015, 20.923], [3.97, 9.503, 22.831], [9.099, 0.953, 17.296], [0.472, 2.779, 24.236], [2.294, 4.669, 18.485], [9.223, 6.729, 24.583], [3.435, 1.774, 17.392], [9.222, 5.36, 23.115], [2.222, 5.366, 23.12], [3.895, 10.198, 20.079], [4.666, 0.452, 18.368], [5.725, 3.926, 24.654], [10.016, 7.916, 19.657], [1.998, 6.708, 18.818], [5.72, 6.732, 24.582], [0.474, 1.531, 22.648], [7.472, 2.777, 24.232], [1.729, 2.839, 17.651], [9.225, 0.042, 21.021], [9.221, 9.169, 24.641], [9.093, 3.094, 17.511], [8.78, 4.19, 19.148], [9.224, 0.116, 23.124], [5.843, 9.431, 12.794], [7.47, 6.772, 22.627], [0.682, 6.546, 20.52], [4.22, 5.651, 18.646], [7.365, 8.55, 19.264], [0.592, 5.311, 14.281], [7.521, 8.581, 13.072], [8.256, 10.339, 13.222], [6.491, 7.353, 14.194], [4.897, 8.589, 16.83], [2.261, 9.613, 18.547], [9.36, 5.892, 16.274], [2.552, 7.945, 16.971], [2.78, 4.917, 14.486], [8.934, 2.792, 20.572], [4.192, 0.972, 12.453], [3.28, 9.066, 12.898], [5.356, 4.189, 18.048], [0.374, 4.536, 19.359], [5.719, 7.087, 15.902], [10.36, 6.866, 15.019], [0.22, 3.734, 16.115], [0.65, 2.376, 20.592], [1.799, 2.756, 14.681], [7.522, 0.134, 16.369], [4.611, 8.444, 19.763], [6.746, 3.638, 19.109]]}, "structure_after_r2SCAN": {"cell_angstrom": [10.5, 10.5, 30.0], "elements": "O O Si Si Si Si O Si O O O Si O O O O O O O O Si Si Si Si O O O O O O O Si O O O O O O Si O Si O O O Si Si Si Si O O Si Si Si O O O Si O O O O O O Si Si Si O O O O O O Hf O O O Hf O Hf O O Hf Hf O Hf O O O O Hf O Hf Hf O O O O O O O O O O O O O O O O Hf O O Hf Hf O Hf O O O O Hf Hf Hf O Hf Hf Hf Hf O O O O O O Hf O O O O Hf Hf O O Hf O O O Nb O O O O O Dy Dy O O O Nb O Nb Nb Dy Dy O O O O", "tags": "010000111110011101010010010000100010011011011011111011111011000100110000112111222221222122211122112221212111111212222112121212211211222112112121111111111111111111111111", "positions_angstrom": [[1.488, 1.186, 7.145], [3.765, 1.598, 9.932], [5.208, 3.607, 6.489], [2.001, 6.512, 8.71], [0.108, 1.765, 7.84], [2.524, 10.424, 6.919], [0.458, 3.834, 11.199], [8.377, 1.01, 12.048], [3.56, 3.473, 11.863], [1.222, 0.031, 13.784], [7.238, 2.164, 12.131], [10.142, 4.735, 8.14], [2.964, 9.984, 8.438], [10.051, 8.674, 9.955], [4.522, 9.674, 10.56], [3.899, 6.506, 15.477], [0.076, 7.246, 5.346], [7.376, 0.821, 18.544], [6.92, 10.474, 6.358], [2.478, 0.599, 15.928], [5.449, 0.636, 6.692], [6.545, 5.991, 6.631], [4.418, 4.873, 11.809], [3.738, 6.014, 6.354], [5.057, 3.62, 8.106], [6.676, 3.79, 10.08], [7.717, 6.801, 5.875], [5.443, 2.107, 6.012], [2.614, 6.814, 5.522], [1.752, 9.341, 5.988], [1.912, 7.255, 10.139], [5.653, 4.68, 9.169], [9.348, 0.839, 7.33], [1.266, 7.563, 7.714], [7.797, 8.298, 11.188], [9.539, 5.99, 7.319], [3.376, 6.123, 7.939], [1.61, 7.982, 14.604], [9.72, 4.854, 10.965], [9.103, 8.836, 6.461], [1.332, 1.178, 14.932], [0.186, 1.772, 9.467], [10.342, 3.314, 7.359], [9.812, 1.724, 12.072], [7.073, 3.714, 11.65], [9.23, 7.217, 6.275], [3.342, 1.948, 11.45], [4.456, 9.915, 12.183], [4.61, 5.309, 10.244], [9.202, 4.584, 9.446], [0.423, 2.222, 11.02], [4.172, 0.146, 9.317], [1.764, 9.058, 13.392], [8.466, 4.503, 11.927], [10.182, 6.369, 11.229], [0.838, 8.541, 12.177], [0.514, 7.708, 10.86], [7.96, 9.428, 8.555], [1.786, 1.589, 11.546], [8.326, 0.265, 10.615], [6.523, 4.466, 6.063], [3.907, 4.44, 5.926], [3.986, 0.092, 6.172], [8.535, 9.268, 10.049], [1.427, 7.761, 6.097], [8.323, 10.082, 7.128], [5.882, 4.467, 12.444], [3.615, 5.842, 12.749], [5.176, 6.732, 6.164], [1.083, 5.178, 8.75], [6.45, 5.825, 8.282], [5.37, 0.556, 8.311], [7.294, 6.961, 20.342], [2.163, 5.248, 20.82], [7.288, 4.244, 22.684], [4.546, 3.17, 16.399], [6.348, 9.721, 17.604], [7.955, 6.069, 18.624], [7.289, 8.025, 24.063], [0.293, 6.778, 22.482], [3.788, 4.25, 22.694], [5.539, 5.361, 22.968], [3.786, 8.028, 24.069], [9.08, 7.779, 13.898], [5.539, 0.117, 22.976], [0.288, 4.249, 22.694], [9.038, 1.479, 24.456], [-0.068, 1.132, 18.833], [2.037, 1.484, 24.464], [3.788, 2.78, 24.087], [5.538, 1.481, 24.454], [0.421, 9.765, 19.412], [7.486, 1.184, 20.432], [6.089, 5.465, 16.664], [2.038, 9.176, 24.5], [2.038, 3.929, 24.507], [7.265, 8.049, 16.574], [10.354, 1.404, 15.639], [9.035, 3.924, 24.505], [0.291, 9.503, 22.684], [3.781, 1.531, 22.501], [5.564, 0.33, 20.812], [2.037, 6.734, 24.447], [9.533, 9.618, 17.752], [7.287, 1.526, 22.498], [8.975, 5.696, 20.861], [0.242, 7.784, 16.614], [5.58, 6.042, 20.731], [1.791, 5.223, 16.492], [3.567, 6.823, 20.305], [3.709, 3.233, 18.811], [3.776, 6.779, 22.483], [8.923, 7.643, 17.619], [0.29, 8.026, 24.068], [5.54, 9.172, 24.495], [2.038, 0.122, 22.981], [7.288, 9.499, 22.677], [1.885, 0.413, 20.704], [1.884, 8.006, 20.798], [3.787, 9.504, 22.684], [8.977, 0.947, 17.149], [0.288, 2.779, 24.088], [2.156, 4.66, 18.379], [9.04, 6.729, 24.436], [3.327, 1.828, 17.237], [9.038, 5.36, 22.968], [2.038, 5.366, 22.972], [3.741, 10.225, 19.926], [4.525, 0.466, 18.21], [5.541, 3.926, 24.506], [9.874, 7.906, 19.503], [1.876, 6.696, 18.719], [5.536, 6.732, 24.434], [0.29, 1.531, 22.501], [7.288, 2.777, 24.084], [1.594, 2.851, 17.501], [9.047, 0.081, 20.872], [9.037, 9.17, 24.494], [8.973, 3.095, 17.344], [8.633, 4.191, 18.97], [9.04, 0.116, 22.977], [5.871, 9.527, 12.796], [7.287, 6.773, 22.48], [0.501, 6.532, 20.388], [4.082, 5.682, 18.499], [7.209, 8.536, 19.109], [0.583, 5.312, 14.167], [7.521, 8.604, 13.044], [8.299, 10.35, 13.186], [6.435, 7.338, 14.049], [4.797, 8.582, 16.677], [2.129, 9.582, 18.429], [9.317, 5.874, 16.163], [2.48, 7.895, 16.899], [2.755, 4.837, 14.438], [8.774, 2.808, 20.407], [4.165, 0.99, 12.452], [3.297, 9.07, 12.899], [5.227, 4.248, 17.882], [0.221, 4.524, 19.216], [5.639, 7.097, 15.758], [10.363, 6.856, 14.936], [0.109, 3.735, 15.966], [0.456, 2.366, 20.453], [1.729, 2.738, 14.581], [7.396, 0.148, 16.208], [4.444, 8.458, 19.663], [6.603, 3.616, 18.928]]}, "notes_on_the_results": {"known_limit": "Where our DFT code holds a lanthanide's 4f shell in the core, it uses pslibrary's PAW files with an added f projector. That projector was set by agreement with VASP, so a repeat in VASP isn't wholly independent. "}, "run_times": ["melt and quench of 2 cells with the learned potential PET-MAD, 64 runs (168 atoms): 1,987 to 5,715 s each on 4 vCPUs (AMD EPYC, Intel Xeon).", "r²SCAN relaxation in our DFT code, 127 runs (168 atoms): 121 to 622 s each on 16 vCPUs (AMD EPYC, Intel Xeon).", "HSE06 single point in our DFT code, 4 runs (168 atoms): 424 to 1,151 s each on 16 vCPUs (AMD EPYC, Intel Xeon)."]}